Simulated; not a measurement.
{"formula": "Rb3K3MgBr8", "space_group": "R-3m", "property": "effective masses", "method": {"name": "r²SCAN+rVV10 without spin–orbit coupling or phonons, as the bare bands' conductivity masses, averaged over each edge's carriers at 300 K", "program": "The DFT code and BoltzTraP2 26.3.1", "known_error": "We have no test on bands as narrow as its holes', whose masses depend strongly on the functional, and whose real carriers often hop as small polarons, while in our tests the electrons' masses of 12 semiconductors were 8% off HSE06's."}, "notes": ["A carrier's mass is the harmonic mean over directions.", "The distance to the next band is the least at one k-point, among the states within 0.1 eV of the edge.", "Coordinates of k are in the reciprocal axes of the conventional cell.", "The remaining notes are on the crystal's structure and ground state.", "The gap of a halide in r²SCAN+rVV10 is typically 25 to 35% too narrow, by our tests."], "caution": "Some of these results are doubtful; see the notes after them.", "values": {"electron_mass_mₑ": 0.43, "electron_masses_by_direction_mₑ": {"in the ab plane": 0.43, "along c": 0.44}, "electron_density_of_states_mass_mₑ": 0.43, "effective_density_of_conduction_states_at_300_K_per_cm3": 7e+18, "conduction_bottom_at": "Γ", "distance_to_the_next_conduction_band_eV": 1.51, "hole_mass_mₑ": 8.1, "hole_masses_by_direction_mₑ": {"in the ab plane": 7.1, "along c": 11}, "hole_density_of_states_mass_mₑ": 13, "effective_density_of_valence_states_at_300_K_per_cm3": 1.2e+21, "valence_top_at": "zone-boundary point k = (0, 0.5, 1)", "distance_to_the_next_valence_band_eV": 0.0}, "structure": {"cell": {"a": 9.425, "c": 22.335}, "sites": [["Rb", "9d", 0.5, 0, 0.5], ["K", "9e", 0.5, 0, 0], ["Mg", "3b", 0, 0, 0.5], ["Br", "6c", 0, 0, 0.2547], ["Br", "18h", 0.1359, 0.8641, 0.5715]], "relaxed_in": "r²SCAN+rVV10", "starting_structure": "a calculated one from the Alexandria database"}, "ground_state": {"method": "r²SCAN+rVV10", "program": "dft", "energy_above_hull_meV_per_atom": 33, "magnetic_order": "none"}, "notes_on_the_results": {"notes": ["With spin–orbit coupling the valence top is at Γ, so the holes' masses may differ from these."]}, "run_times": {"this_property": ["r²SCAN+rVV10 single point with band energies, 6 runs (15 atoms, 16 k-points): from 8 s (bands at 18 k-points) to 52 s (bands at 320 k-points) on 16 vCPUs, summing to 2.1 min.", "BoltzTraP2, band interpolation and Boltzmann transport (15 atoms, 13 bands, 282 irreducible k-points): 9 s on 4 vCPUs (AMD EPYC).", "Together these used 35 vCPU-minutes."]}}